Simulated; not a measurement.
{"formula": "Y3Ni13B2", "space_group": "P6/mmm", "property": "altermagnetism and spin splitting", "method": {"name": "r²SCAN", "program": "dft", "known_error": "Its classing of a given order agreed with a second analysis for all 137 antiferromagnets in our tests, so it is as sure as the calculated order and structure."}, "caution": "The crystal's structure or ground state is in some doubt; see the notes after the results.", "structure": {"cell": {"a": 4.911, "c": 10.795}, "sites": [["Y", "1a", 0, 0, 0], ["Y", "2e", 0, 0, 0.3272], ["Ni", "3g", 0.5, 0, 0.5], ["Ni", "4h", "1/3", "2/3", 0.3198], ["Ni", "6i", 0.5, 0, 0.1338], ["B", "2c", "1/3", "2/3", 0]], "relaxed_in": "r²SCAN", "starting_structure": "a calculated one from the Materials Project"}, "values": {"is_altermagnet": false, "largest_spin_moment_within_a_sphere_μB": 0.49}, "ground_state": {"method": "r²SCAN", "program": "dft", "energy_above_hull_meV_per_atom": 2, "magnetic_order": "antiferromagnetic", "kind_of_order_is_decided_in_this_method": false}, "notes_on_the_results": {"notes": ["In the calculated order, spins are parallel out to 6.88 Å, and opposed in all of the Ni2–Ni2 pairs at 6.90 Å and in none of the Ni1–Ni2 pairs at 7.35 Å. An element's sites are numbered as they come in the structure. The real crystal's pattern can be another.", "It isn't an altermagnet, since a translation takes one spin's atoms to the other's, which makes the two spins' bands the same at every k-point. None of the orders that were searched is one.", "The remaining notes are on the crystal's structure and ground state.", "The magnetic order is undecided, since the lowest states are too close to rank with confidence. DFT often gives a metal weak moments that the real one lacks, so this one's may not be real."]}}